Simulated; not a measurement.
{"formula": "RuSb2", "space_group": "Pnnm", "property": "surface energy and band edges", "of": {"face": "(0 0 1)", "termination": "RuSb2, with RuSb2 at 1.61 Å beneath it as cut"}, "method": {"name": "r²SCAN on a slab, with HSE06 for the band edges that are marked so", "program": "dft", "known_error": "In our tests on ten faces, ionisation energies were on average 0.4 eV off in HSE06 and 0.8 in r²SCAN, and up to 1.1 and 1.7 too low (MgO), and seven faces' affinities 0.3 and 0.4 eV off on average, and up to 0.9 and 1.2; the surface energy is untested."}, "notes": ["The band edges given are the crystal's own.", "The surface stress is rough: in our test on one face of a metal, it went from 0.8 to 1.9 N/m with the mesh and the thickness.", "The cut breaks 10.0 Ru–Sb (2.66 Å), 10.0 Sb–Sb (3.21 Å) and 5.0 Ru–Ru (3.21 Å) bonds per nm², for the two new faces together.", "The slab is bare and stoichiometric. A learned potential (PET-OMat) chose its cut and starting positions, from which r²SCAN relaxed it, with its middle held. A reconstruction may have been missed.", "The values leave out spin–orbit coupling."], "caution": "Some of these results are doubtful; see the notes after them.", "structure": {"cell": {"a": 5.979, "b": 6.714, "c": 3.214}, "sites": [["Ru", "2a", 0, 0, 0], ["Sb", "4g", 0.1825, 0.3588, 0]], "relaxed_in": "r²SCAN", "starting_structure": "a measured one from the Crystallography Open Database", "slab": {"atoms": 42, "thickness_A": 22.5, "surface_cell": {"a": 5.98, "b": 6.71, "gamma": 90.0}}}, "values": {"surface_energy_J_per_m2": 1.31, "ionisation_energy_eV": 4.42, "electron_affinity_eV": 4.27, "ionisation_energy_hse06_eV": 4.52, "electron_affinity_hse06_eV": 4.03, "work_function_eV": 4.39, "gap_at_face_eV": 0.0, "tensile_surface_stress_averaged_over_directions_N_per_m": 0.9, "outer_atoms_move_out_from_slab_middle_A": {"Ru": -0.15, "Sb": -0.03}}, "ground_state": {"method": "r²SCAN", "program": "dft", "energy_above_hull_meV_per_atom": 0, "magnetic_order": "none"}, "notes_on_the_results": {"notes": ["The face has states of its own at the Fermi level. Moments or a larger reconstruction could open a gap and lower the energy.", "The band edges in HSE06 rest on its gap for the crystal, of 0.49 eV. In our tests on eight semiconductors of Ru or Ir, HSE06's gaps were 0.3 eV wider than measured on average, and r²SCAN's were the nearer in six.", "HSE06 was run on a mesh that is coarse for a slab with no gap, so its band edges are less sure.", "Another cut of this face gives 1.28 J/m².", "The remaining notes are on the crystal's structure and ground state.", "In r²SCAN, a gap as narrow as this crystal's is often half the real one, or less."]}, "run_times": {"this_property": ["The learned potential PET-OMat, first guess at the structure, which DFT may not use (6 atoms): 7 s on 4 vCPUs (AMD EPYC).", "The learned potential PET-OMat, screening and relaxations of candidate slabs, 4 runs (at most 128 atoms): from 30 s (1 face) to 3.7 min (14 faces) on 16 vCPUs (AMD EPYC), summing to 5.3 min.", "r²SCAN relaxation in a fixed cell, 10 runs (cell with vacuum): from 21 s (24 atoms, 21 k-points, 7 steps) to 3.7 min (84 atoms, 24 k-points, 5 steps) on 16 vCPUs (AMD EPYC), summing to 12 min.", "r²SCAN relaxation in a fixed cell (12 atoms, 28 k-points, cell with vacuum, 5 steps): 30 s on 4 vCPUs (AMD EPYC).", "r²SCAN single point, 10 runs: from 11 s (6 atoms, 1,890 k-points) to 3.7 min (84 atoms, 45 k-points, cell with vacuum) on 16 vCPUs (AMD EPYC), summing to 11 min.", "r²SCAN single point, 6 runs: from 8 s (6 atoms, 270 k-points) to 43 s (18 atoms, 45 k-points, cell with vacuum) on 4 vCPUs (AMD EPYC), summing to 2.5 min.", "HSE06 single point with band energies, 3 runs (6 atoms, 108 k-points): from 16 s (bands at 7 k-points) to 23 s (bands at 10 k-points) on 16 vCPUs (AMD EPYC), summing to 59 s.", "r²SCAN single point with band energies, 2 runs (6 atoms, bands at 1 k-point): 7 s (108 k-points) and 9 s (225 k-points) on 4 vCPUs (AMD EPYC).", "r²SCAN single point with band energies (18 atoms, 45 k-points, bands at 37 k-points, cell with vacuum): 35 s on 16 vCPUs (AMD EPYC).", "HSE06 single point, 3 runs (cell with vacuum): from 80 s (12 atoms, 15 k-points) to 44 min (24 atoms, 21 k-points) on 16 vCPUs (AMD EPYC), summing to 61 min.", "HSE06 single point (60 atoms, 6 k-points, cell with vacuum): 53 min on 32 vCPUs (AMD EPYC).", "Together these used 53 vCPU-hours.", "These runs were for 4 cuts of its faces together."]}}